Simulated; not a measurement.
{"guest": "F", "face": "CoSi₂(111)", "about": "F in place of Co, from the face inwards. That bears on whether it gathers at the face of a growing film of CoSi2, or is buried in it. The face was cut from the crystal with a = 5.35 Å, with Si outermost. ", "method": "Plane-wave PAW DFT in VASP 6.6.1, with its usual datasets at 450 eV. rev-vdW-DF2 made the structures, from the proposals of the learned potential PET-MAD. RPBE, BEEF-vdW and r²SCAN+rVV10 are single points on those, with all lengths scaled to each one's own lattice. The face is an ideal one, in a small cell with no other defect, and energies are electronic unless they say otherwise. The slab is Co16Si32, 10.7 Å thick with its lowest 12 atoms held, in a cell of 0.50 nm² by 24.3 Å. Its k-mesh is 3×3 for structures and 5×5 for energies, which are extrapolated from a Gaussian smearing of 0.2 eV, and have a dipole correction. The slab's runs have no spin, and each state was tested for a magnet from one start in rev-vdW-DF2. Against rev-vdW-DF2's, lengths are +0.7% in RPBE, +0.2% in BEEF-vdW, -0.7% in r²SCAN+rVV10. The guest is counted from HF less ½ H2, in the gas, and the atom that it replaces from ferromagnetic solid Co, which needn't be in equilibrium with this compound.", "search": "One Co atom was replaced in each of 2 of its planes. At each site, PET-MAD relaxed 32 starts up to 1.5 Å off the site, and DFT the lowest one or two that stayed within 2.4 Å of it and left the other atoms on theirs. Any structure in which whole planes of the film had slid was set aside, even if lower, since these values are for the unfaulted film. The guest may be lower between the atoms, on top of the face, or where a neighbour has filled the site, none of which is sought here, and nor is any barrier.", "known_errors": ["Our check against measurements, mostly quoted ones, had only lone atoms in pure metals, with no halogen and only two on a lattice site. It added the interstitials' zero-point energies. For the deepest H's energy against the enthalpy of solution in the bulk, in 14 cases (H), rev-vdW-DF2 was off by a mean 0.11 eV (24% of their mean size), and by 21% in the changes between them, which met our mark. The first figure is 42% in RPBE, 52% in BEEF-vdW and 23% in r²SCAN+rVV10. For the face's state against the deepest, beside the enthalpy of segregation, in 15 cases (C, S, Si and H), rev-vdW-DF2 was off by a mean 0.29 eV (23% of their mean size), and by 56% in the changes between them, which missed our mark. The first figure is 25% in RPBE, 25% in BEEF-vdW and 30% in r²SCAN+rVV10. Those on a lattice site were off by 0.70 eV (50%) and 0.75 eV (79%), against measurements that we had marked beforehand as weak.", "In random samples, the differences between a case's states and tops moved by a mean 0.01 eV (1% of their mean size) and at most 0.10 eV, in 174 cases, with two more k-points each way in rev-vdW-DF2. Lone atoms' formation energies then moved by a mean 0.01 eV (1% of their mean size) and at most 0.14 eV, in 171 cases. The Bader charges' grid wasn't tested.", "Our DFT code, a second code with its own datasets, differed on the energies between states and tops by a mean 0.02 eV (1% of their mean size) and at most 0.14 eV, in 122 cases, and in r²SCAN+rVV10 by a mean 0.02 eV (1% of their mean size) and at most 0.15 eV, in 122 cases. It didn't repeat the formation energies.", "On lattice sites, a larger slab moved those differences in rev-vdW-DF2 by a mean 0.11 eV (13% of their mean size) and at most 0.53 eV, in 18 cases, and the formation energies by a mean 0.09 eV (5% of their mean size) and at most 0.59 eV, in 20 cases.", "Between the atoms, a larger slab moved those differences in rev-vdW-DF2 by a mean 0.08 eV (4% of their mean size) and at most 0.37 eV, in 9 cases, and the formation energies by a mean 0.05 eV (4% of their mean size) and at most 0.20 eV, in 9 cases.", "With three times the starts, on the same potential, 1 of 119 states and 1 of 15 tops were new or over 0.05 eV lower."], "sites": [{"site_under_the_outermost_atoms_Å": 0.7, "outcome": "No minimum was found with the guest on that site. DFT's starts ended 2 with the guest over 2.4 Å from the site."}, {"site_under_the_outermost_atoms_Å": 3.8, "the_guest_lies": "beside or over the vacancy, rather than in it", "formation_energy_eV": {"rev-vdW-DF2": 2.6, "RPBE": 2.97, "BEEF-vdW": 2.78, "r²SCAN+rVV10": 2.51, "range": "0.46 eV, 17% of their mean size", "signs": "agree"}, "in_rev-vdW-DF2": {"move_off_the_site_Å": 1.07, "height_over_the_clean_face's_outermost_atoms_Å": -3.51, "nearest_neighbours_Å": {"Si": [1.81, 1.94]}, "bader_charge_e": -0.98, "largest_move_of_a_film_atom_Å": 0.48, "it_and_its_neighbours_Å": "F 0.00 0.00 -3.51; Si 0.46 1.61 -2.83; Si -1.56 0.37 -4.60"}}], "run_times": ["rev-vdW-DF2 single points on a crystal at several volumes in VASP, 2 runs (2 to 3 atoms): 390 to 432 s each on 16 vCPUs (AMD EPYC).", "RPBE single points on a crystal at several volumes in VASP, 2 runs (2 to 3 atoms): 37 to 76 s each on 16 vCPUs (AMD EPYC).", "BEEF-vdW single points on a crystal at several volumes in VASP, 2 runs (2 to 3 atoms): 399 to 445 s each on 16 vCPUs (AMD EPYC).", "r²SCAN+rVV10 single points on a crystal at several volumes in VASP, 2 runs (2 to 3 atoms): 148 to 214 s each on 16 vCPUs (AMD EPYC).", "a search with the learned potential PET-MAD, 3 runs (48 atoms): 49 to 86 s each on 16 vCPUs (AMD EPYC).", "rev-vdW-DF2 relaxation of a slab in VASP, with the learned potential PET-MAD choosing the steps, 6 runs (48 atoms): 300 to 893 s each on 16 vCPUs (AMD EPYC, Intel Xeon).", "rev-vdW-DF2 single point on a slab in VASP, with Bader's charges by critic2, 2 runs (48 atoms): 429 to 617 s each on 16 vCPUs (AMD EPYC).", "RPBE, BEEF-vdW and r²SCAN+rVV10 single points on a slab in VASP, 2 runs (48 atoms): 1,446 to 1,640 s each on 16 vCPUs (AMD EPYC).", "rev-vdW-DF2 test for spin in VASP, 2 runs (48 atoms): 543 to 658 s each on 16 vCPUs (AMD EPYC, Intel Xeon).", "rev-vdW-DF2 relaxation of a molecule, and its single points in four functionals, in VASP, 2 runs (2 atoms): 132 to 278 s each on 16 vCPUs (AMD EPYC, Intel Xeon)."]}